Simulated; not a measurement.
{"material": "Si₀.₄₀₆₂₅Ge₀.₅₉₃₇₅/Si₀.₁₂₅Ge₀.₈₇₅ on Si₀.₄₀₆₂₅Ge₀.₅₉₃₇₅(001)", "family": "junctions of silicon, germanium and tin", "design": {"substrate": "Si0.40625Ge0.59375", "face": "001", "first": "Si0.40625Ge0.59375", "second": "Si0.125Ge0.875"}, "junction": "Si₀.₄₀₆₂₅Ge₀.₅₉₃₇₅/Si₀.₁₂₅Ge₀.₈₇₅ on Si₀.₄₀₆₂₅Ge₀.₅₉₃₇₅(001)", "substrate": "Si0.40625Ge0.59375", "face": "001", "method": "VASP. Each layer is strained to the substrate's lattice and relaxed in r²SCAN+rVV10. Its band edges are HSE06's, plus the shift that spin–orbit coupling gives the valence edge in r²SCAN. A superlattice of the two, relaxed in r²SCAN, lines them up. An alloy's conduction edge is the centre of its lowest unfolded valley. Its valence edge comes from the centre of its cell's three top levels, split again by the standard three-band formula, with its parents' calculated splitting under this strain and the cell's own strength of spin–orbit coupling.", "check_against_measurements": {"summary": "Against 19 measured junctions on (001), the barrier for holes missed by 0.10 eV on average, which passed narrowly. Most were measured by only one laboratory each, 17 have pure silicon as one side, and only three differ in tin, by up to 10%. The four barriers for electrons all join silicon to alloys with at most 35% germanium, so those in germanium-rich or tin alloys are unchecked, as are junctions of germanium with its tin alloys, the (110) face and the gaps.", "properties": {"barrier for holes": {"bar": "met", "least_change_taken_as_resolved": "0.2 eV"}, "barrier for electrons": {"bar": "missed, with only four measured junctions against the six needed, though those were 0.05 eV off on average", "least_change_taken_as_resolved": "0.2 eV"}}}, "limits": "The atoms are at rest and the interfaces abrupt. Each layer is taken as coherent and uniform, whether or not it could be grown so. This method's gaps are mostly too small, by up to about 0.3 eV in cubic III–V compounds, 0.5 in cubic II–VI ones and 0.9 in ZnO, so it can close a narrow gap that is really open. Against the centre of the top levels in cells of 256 atoms, in r²SCAN without spin–orbit coupling, an alloy's valence edge was mostly within 0.04 eV, but up to 0.12 too low in alloys of very unlike anions, whose highest, partly localised level lay up to 0.18 above it. The small cell also mixes the valleys, so the conduction edge can lie 0.3 eV above the cell's lowest level, and is then uncertain by about 0.1.", "definition": "A barrier is the step in energy that a carrier meets in passing from the first layer into the second, as the mean of the superlattice's two interfaces. For electrons it is the second layer's conduction edge less the first's, and for holes the first layer's valence edge less the second's.", "barriers_eV": {"HSE06": {"electrons": 0.165, "holes": -0.273}, "HSE06 with spin–orbit coupling": {"electrons": 0.165, "holes": -0.294}}, "alignment_as_calculated": "of type II, with electrons in the first layer and holes in the second, whose edges lie 0.65 eV apart, though its smaller barrier is near enough to zero for the method's error to change the type", "first_layer": {"material": "Si0.40625Ge0.59375", "cell": "one special quasirandom structure of 32 atoms", "unstrained_a_by_Vegards_law_A": 5.561, "mean_strain_in_plane_percent": 0.0, "strain_along_growth_axis_percent": -0.22, "mean_tensile_stress_in_plane_GPa": 0.2, "mean_bond_lengths_A": {"Ge–Ge": 2.44, "Si–Ge": 2.396, "Si–Si": 2.365}, "band_gap_eV": {"HSE06": 1.014, "HSE06 with spin–orbit coupling": 0.948}, "HSE06_valleys_above_conduction_edge_eV": {"Δ": [0.05, 0.05, 0.0], "X": [0.18, 0.15, 0.1], "L": [0.32, 0.33, 0.34, 0.33], "Γ": [1.19]}, "splitting_of_top_two_valence_bands_from_its_parents_under_this_strain_eV": 0.0, "small_cells_own_highest_level_above_the_valence_edge_eV": 0.006, "structure_before_relaxing": {"cell_A": [[7.864, 0.0, 0.0], [0.0, 7.864, 0.0], [0.0, 0.0, 11.122]], "symbols": ["Si", "Si", "Ge", "Ge", "Ge", "Si", "Si", "Ge", "Ge", "Ge", "Ge", "Ge", "Ge", "Si", "Ge", "Ge", "Si", "Ge", "Si", "Ge", "Ge", "Si", "Ge", "Si", "Si", "Ge", "Ge", "Si", "Ge", "Ge", "Si", "Si"], "positions_A": [[0.0, 0.0, 0.695], [1.966, 0.0, 2.085], [1.966, 1.966, 3.476], [0.0, 1.966, 4.866], [0.0, 0.0, 6.256], [1.966, 0.0, 7.646], [1.966, 1.966, 9.037], [0.0, 1.966, 10.427], [0.0, 3.932, 0.695], [1.966, 3.932, 2.085], [1.966, 5.898, 3.476], [0.0, 5.898, 4.866], [0.0, 3.932, 6.256], [1.966, 3.932, 7.646], [1.966, 5.898, 9.037], [0.0, 5.898, 10.427], [3.932, 0.0, 0.695], [5.898, 0.0, 2.085], [5.898, 1.966, 3.476], [3.932, 1.966, 4.866], [3.932, 0.0, 6.256], [5.898, 0.0, 7.646], [5.898, 1.966, 9.037], [3.932, 1.966, 10.427], [3.932, 3.932, 0.695], [5.898, 3.932, 2.085], [5.898, 5.898, 3.476], [3.932, 5.898, 4.866], [3.932, 3.932, 6.256], [5.898, 3.932, 7.646], [5.898, 5.898, 9.037], [3.932, 5.898, 10.427]]}, "structure_after_relaxing": {"cell_A": [[7.864, 0.0, 0.0], [0.0, 7.864, 0.0], [0.0, 0.0, 11.097]], "symbols": ["Si", "Si", "Ge", "Ge", "Ge", "Si", "Si", "Ge", "Ge", "Ge", "Ge", "Ge", "Ge", "Si", "Ge", "Ge", "Si", "Ge", "Si", "Ge", "Ge", "Si", "Ge", "Si", "Si", "Ge", "Ge", "Si", "Ge", "Ge", "Si", "Si"], "positions_A": [[0.025, -0.0, 0.707], [1.977, -0.007, 2.026], [1.974, 1.933, 3.428], [-0.023, 1.957, 4.84], [-0.004, 0.004, 6.306], [1.982, 0.024, 7.656], [2.002, 1.962, 9.007], [0.035, 1.932, 10.391], [-0.005, 3.933, 0.682], [2.003, 3.941, 2.048], [2.001, 5.934, 3.451], [0.013, 5.907, 4.864], [0.027, 3.927, 6.276], [1.979, 3.907, 7.66], [1.996, 5.902, 9.011], [-0.023, 5.933, 10.398], [3.908, 0.004, 0.662], [5.888, 0.026, 2.048], [5.89, 1.96, 3.456], [3.955, 1.953, 4.844], [3.935, -0.024, 6.27], [5.881, -0.028, 7.663], [5.864, 1.933, 9.034], [3.901, 1.959, 10.414], [3.935, 3.929, 0.636], [5.859, 3.905, 2.071], [5.867, 5.903, 3.48], [3.921, 5.91, 4.866], [3.905, 3.954, 6.24], [5.887, 3.962, 7.668], [5.868, 5.932, 9.04], [3.951, 5.907, 10.418]]}}, "second_layer": {"material": "Si0.125Ge0.875", "cell": "one special quasirandom structure of 32 atoms", "unstrained_a_by_Vegards_law_A": 5.623, "mean_strain_in_plane_percent": -1.1, "strain_along_growth_axis_percent": 0.75, "mean_tensile_stress_in_plane_GPa": -1.6, "mean_bond_lengths_A": {"Ge–Ge": 2.433, "Si–Ge": 2.395, "Si–Si": 2.359}, "band_gap_eV": {"HSE06": 0.906, "HSE06 with spin–orbit coupling": 0.819}, "HSE06_valleys_above_conduction_edge_eV": {"Δ": [0.0, 0.0, 0.16], "L": [0.05, 0.03, 0.04, 0.04], "X": [0.17, 0.15, 0.27], "Γ": [0.47]}, "splitting_of_top_two_valence_bands_from_its_parents_under_this_strain_eV": 0.085, "small_cells_own_highest_level_above_the_valence_edge_eV": -0.002, "structure_before_relaxing": {"cell_A": [[7.864, 0.0, 0.0], [0.0, 7.864, 0.0], [0.0, 0.0, 11.364]], "symbols": ["Si", "Si", "Ge", "Ge", "Ge", "Ge", "Ge", "Ge", "Ge", "Ge", "Ge", "Ge", "Ge", "Ge", "Ge", "Ge", "Ge", "Ge", "Ge", "Si", "Ge", "Ge", "Ge", "Si", "Ge", "Ge", "Ge", "Ge", "Ge", "Ge", "Ge", "Ge"], "positions_A": [[0.0, 0.0, 0.71], [1.966, 0.0, 2.131], [1.966, 1.966, 3.551], [0.0, 1.966, 4.972], [0.0, 0.0, 6.392], [1.966, 0.0, 7.813], [1.966, 1.966, 9.233], [0.0, 1.966, 10.654], [0.0, 3.932, 0.71], [1.966, 3.932, 2.131], [1.966, 5.898, 3.551], [0.0, 5.898, 4.972], [0.0, 3.932, 6.392], [1.966, 3.932, 7.813], [1.966, 5.898, 9.233], [0.0, 5.898, 10.654], [3.932, 0.0, 0.71], [5.898, 0.0, 2.131], [5.898, 1.966, 3.551], [3.932, 1.966, 4.972], [3.932, 0.0, 6.392], [5.898, 0.0, 7.813], [5.898, 1.966, 9.233], [3.932, 1.966, 10.654], [3.932, 3.932, 0.71], [5.898, 3.932, 2.131], [5.898, 5.898, 3.551], [3.932, 5.898, 4.972], [3.932, 3.932, 6.392], [5.898, 3.932, 7.813], [5.898, 5.898, 9.233], [3.932, 5.898, 10.654]]}, "structure_after_relaxing": {"cell_A": [[7.864, 0.0, 0.0], [0.0, 7.864, 0.0], [0.0, 0.0, 11.331]], "symbols": ["Si", "Si", "Ge", "Ge", "Ge", "Ge", "Ge", "Ge", "Ge", "Ge", "Ge", "Ge", "Ge", "Ge", "Ge", "Ge", "Ge", "Ge", "Ge", "Si", "Ge", "Ge", "Ge", "Si", "Ge", "Ge", "Ge", "Ge", "Ge", "Ge", "Ge", "Ge"], "positions_A": [[0.026, 0.006, 0.736], [1.949, 0.009, 2.103], [1.989, 1.934, 3.535], [0.004, 1.962, 4.951], [0.0, 0.005, 6.381], [1.975, 0.01, 7.79], [1.99, 1.962, 9.236], [0.005, 1.935, 10.651], [0.0, 3.928, 0.715], [1.974, 3.923, 2.125], [1.966, 5.929, 3.505], [0.005, 5.902, 4.952], [0.004, 3.927, 6.375], [1.971, 3.923, 7.796], [1.966, 5.902, 9.205], [0.005, 5.93, 10.651], [3.905, 0.027, 0.708], [5.917, 0.009, 2.102], [5.875, 1.96, 3.558], [3.927, 1.957, 4.944], [3.932, 0.028, 6.35], [5.889, 0.01, 7.79], [5.875, 1.958, 9.242], [3.929, 1.961, 10.629], [3.932, 3.905, 0.685], [5.89, 3.924, 2.126], [5.898, 5.904, 3.529], [3.927, 5.907, 4.945], [3.928, 3.904, 6.343], [5.893, 3.923, 7.796], [5.899, 5.907, 9.211], [3.928, 5.904, 10.627]]}}, "superlattice_before_relaxing": {"cell_A": [[7.864, 0.0, 0.0], [0.0, 7.864, 0.0], [0.0, 0.0, 33.642]], "symbols": ["Si", "Si", "Ge", "Ge", "Ge", "Si", "Si", "Ge", "Ge", "Ge", "Ge", "Ge", "Ge", "Si", "Ge", "Ge", "Si", "Ge", "Si", "Ge", "Ge", "Si", "Ge", "Si", "Si", "Ge", "Ge", "Si", "Ge", "Ge", "Si", "Si", "Si", "Si", "Ge", "Ge", "Ge", "Ge", "Ge", "Ge", "Si", "Ge", "Si", "Ge", "Si", "Ge", "Ge", "Si", "Si", "Si", "Ge", "Ge", "Ge", "Ge", "Ge", "Ge", "Ge", "Ge", "Ge", "Ge", "Ge", "Ge", "Ge", "Ge", "Ge", "Ge", "Ge", "Si", "Ge", "Ge", "Ge", "Si", "Ge", "Ge", "Ge", "Ge", "Ge", "Ge", "Ge", "Ge", "Si", "Si", "Ge", "Ge", "Ge", "Ge", "Ge", "Ge", "Ge", "Ge", "Ge", "Si", "Ge", "Ge", "Ge", "Ge"], "positions_A": [[0.025, 7.864, 0.707], [1.977, 7.857, 2.026], [1.974, 1.933, 3.428], [7.841, 1.957, 4.84], [7.861, 0.004, 6.306], [1.982, 0.024, 7.656], [2.002, 1.962, 9.007], [0.035, 1.932, 10.391], [7.859, 3.933, 0.682], [2.003, 3.941, 2.048], [2.001, 5.934, 3.451], [0.013, 5.907, 4.864], [0.027, 3.927, 6.276], [1.979, 3.907, 7.66], [1.996, 5.902, 9.011], [7.842, 5.933, 10.398], [3.908, 0.004, 0.662], [5.888, 0.026, 2.048], [5.89, 1.96, 3.456], [3.955, 1.953, 4.844], [3.935, 7.84, 6.27], [5.881, 7.837, 7.663], [5.864, 1.933, 9.034], [3.901, 1.959, 10.414], [3.935, 3.929, 0.636], [5.859, 3.905, 2.071], [5.867, 5.903, 3.48], [3.921, 5.91, 4.866], [3.905, 3.954, 6.24], [5.887, 3.962, 7.668], [5.868, 5.932, 9.04], [3.951, 5.907, 10.418], [0.025, 7.864, 11.805], [1.977, 7.857, 13.124], [1.974, 1.933, 14.525], [7.841, 1.957, 15.937], [7.859, 3.933, 11.779], [2.003, 3.941, 13.145], [2.001, 5.934, 14.548], [0.013, 5.907, 15.961], [3.908, 0.004, 11.759], [5.888, 0.026, 13.146], [5.89, 1.96, 14.554], [3.955, 1.953, 15.942], [3.935, 3.929, 11.733], [5.859, 3.905, 13.168], [5.867, 5.903, 14.577], [3.921, 5.91, 15.963], [0.026, 0.006, 17.382], [1.949, 0.009, 18.749], [1.989, 1.934, 20.181], [0.004, 1.962, 21.597], [0.0, 0.005, 23.027], [1.975, 0.01, 24.436], [1.99, 1.962, 25.882], [0.005, 1.935, 27.297], [0.0, 3.928, 17.361], [1.974, 3.923, 18.771], [1.966, 5.929, 20.151], [0.005, 5.902, 21.598], [0.004, 3.927, 23.021], [1.971, 3.923, 24.442], [1.966, 5.902, 25.851], [0.005, 5.93, 27.298], [3.905, 0.027, 17.354], [5.917, 0.009, 18.748], [5.875, 1.96, 20.204], [3.927, 1.957, 21.59], [3.932, 0.028, 22.996], [5.889, 0.01, 24.436], [5.875, 1.958, 25.888], [3.929, 1.961, 27.275], [3.932, 3.905, 17.331], [5.89, 3.924, 18.772], [5.898, 5.904, 20.176], [3.927, 5.907, 21.591], [3.928, 3.904, 22.989], [5.893, 3.923, 24.442], [5.899, 5.907, 25.857], [3.928, 5.904, 27.273], [0.026, 0.006, 28.713], [1.949, 0.009, 30.08], [1.989, 1.934, 31.511], [0.004, 1.962, 32.928], [0.0, 3.928, 28.691], [1.974, 3.923, 30.102], [1.966, 5.929, 31.482], [0.005, 5.902, 32.929], [3.905, 0.027, 28.685], [5.917, 0.009, 30.079], [5.875, 1.96, 31.535], [3.927, 1.957, 32.921], [3.932, 3.905, 28.661], [5.89, 3.924, 30.102], [5.898, 5.904, 31.506], [3.927, 5.907, 32.922]]}, "superlattice_after_relaxing": {"cell_A": [[7.864, 0.0, 0.0], [0.0, 7.864, 0.0], [0.0, 0.0, 33.642]], "symbols": ["Si", "Si", "Ge", "Ge", "Ge", "Si", "Si", "Ge", "Ge", "Ge", "Ge", "Ge", "Ge", "Si", "Ge", "Ge", "Si", "Ge", "Si", "Ge", "Ge", "Si", "Ge", "Si", "Si", "Ge", "Ge", "Si", "Ge", "Ge", "Si", "Si", "Si", "Si", "Ge", "Ge", "Ge", "Ge", "Ge", "Ge", "Si", "Ge", "Si", "Ge", "Si", "Ge", "Ge", "Si", "Si", "Si", "Ge", "Ge", "Ge", "Ge", "Ge", "Ge", "Ge", "Ge", "Ge", "Ge", "Ge", "Ge", "Ge", "Ge", "Ge", "Ge", "Ge", "Si", "Ge", "Ge", "Ge", "Si", "Ge", "Ge", "Ge", "Ge", "Ge", "Ge", "Ge", "Ge", "Si", "Si", "Ge", "Ge", "Ge", "Ge", "Ge", "Ge", "Ge", "Ge", "Ge", "Si", "Ge", "Ge", "Ge", "Ge"], "positions_A": [[0.019, 7.861, 0.698], [1.973, 7.865, 2.016], [1.97, 1.929, 3.43], [7.839, 1.957, 4.841], [7.86, 0.002, 6.305], [1.983, 0.024, 7.656], [2.003, 1.962, 9.005], [0.036, 1.932, 10.388], [7.864, 3.935, 0.672], [2.004, 3.932, 2.045], [2.002, 5.936, 3.44], [0.015, 5.905, 4.86], [0.028, 3.928, 6.276], [1.98, 3.906, 7.66], [1.997, 5.901, 9.01], [7.841, 5.933, 10.395], [3.912, 0.028, 0.67], [5.89, 0.023, 2.048], [5.893, 1.961, 3.45], [3.956, 1.953, 4.84], [3.935, 7.839, 6.268], [5.88, 7.835, 7.662], [5.863, 1.932, 9.033], [3.9, 1.96, 10.413], [3.929, 3.905, 0.63], [5.858, 3.907, 2.06], [5.865, 5.901, 3.479], [3.919, 5.909, 4.862], [3.904, 3.954, 6.238], [5.885, 3.963, 7.667], [5.866, 5.932, 9.039], [3.952, 5.905, 10.417], [0.027, 7.865, 11.799], [1.978, 7.854, 13.119], [1.97, 1.933, 14.512], [7.848, 1.931, 15.938], [7.858, 3.932, 11.777], [2.002, 3.946, 13.141], [2.0, 5.935, 14.552], [0.009, 5.934, 15.973], [3.906, 0.003, 11.753], [5.887, 0.026, 13.133], [5.895, 1.949, 14.551], [3.95, 1.948, 15.93], [3.938, 3.93, 11.735], [5.861, 3.906, 13.175], [5.868, 5.915, 14.576], [3.926, 5.915, 15.96], [0.022, 0.011, 17.38], [1.944, 0.008, 18.747], [1.992, 1.935, 20.176], [0.004, 1.964, 21.591], [0.0, 0.008, 23.027], [1.976, 0.01, 24.439], [1.99, 1.963, 25.886], [0.005, 1.936, 27.304], [0.002, 3.922, 17.349], [1.974, 3.925, 18.765], [1.961, 5.93, 20.149], [0.006, 5.901, 21.603], [0.005, 3.925, 23.022], [1.972, 3.922, 24.444], [1.967, 5.902, 25.855], [0.004, 5.929, 27.303], [3.909, -0.02, 17.368], [5.922, 0.002, 18.753], [5.872, 1.963, 20.197], [3.927, 1.96, 21.588], [3.932, 0.029, 22.995], [5.889, 0.01, 24.438], [5.876, 1.958, 25.892], [3.929, 1.963, 27.279], [3.93, 3.951, 17.321], [5.89, 3.931, 18.764], [5.902, 5.902, 20.18], [3.926, 5.906, 21.588], [3.927, 3.905, 22.99], [5.894, 3.923, 24.444], [5.899, 5.906, 25.86], [3.929, 5.902, 27.278], [0.027, 0.004, 28.718], [1.952, 0.008, 30.081], [1.991, 1.928, 31.516], [0.008, 1.931, 32.936], [-0.001, 3.928, 28.702], [1.975, 3.923, 30.112], [1.971, 5.935, 31.487], [0.003, 5.933, 32.925], [3.905, 0.028, 28.685], [5.914, 0.011, 30.077], [5.872, 1.949, 31.547], [3.922, 1.95, 32.938], [3.933, 3.904, 28.67], [5.889, 3.922, 30.119], [5.892, 5.915, 31.51], [3.928, 5.914, 32.944]]}, "run_times": ["r²SCAN+rVV10 relaxation of a strained layer in VASP, 2 runs (32 atoms): 1,434 to 1,657 s each on 16 vCPUs (AMD EPYC, Intel Xeon).", "r²SCAN and HSE06 levels of a strained layer in VASP, 2 runs (32 atoms): 1,824 to 3,000 s each on 16 vCPUs (AMD EPYC).", "r²SCAN levels of a strained layer, without and with spin–orbit coupling, in VASP, 2 runs (32 atoms): 616 to 617 s each on 16 vCPUs (AMD EPYC).", "r²SCAN relaxation of the superlattice in VASP (96 atoms): 762 s on 60 vCPUs (AMD EPYC)."]}